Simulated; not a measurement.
{"formula": "Ni2H", "space_group": "P-3m1", "property": "relaxed structure and formation energy", "method": {"name": "r²SCAN", "program": "dft", "known_error": "On magnetic metals in our tests, it missed measured formation enthalpies by 0.08 eV per atom and volumes by 2% on average. Its competing phases and elements may have used any of our builds. Put on one zero, their energies agreed within 0.13 meV per atom in nine of ten, but about one magnetic run in fifty ended in another state."}, "notes": ["A learned potential took the relaxation's first steps, and DFT finished it. No distortion of lower symmetry was looked for, except any that an order of spins or orbitals brings, so the crystal may be unstable against one.", "The hull is built from a list of measured and predicted phases of these elements, in the same method. Most of those were relaxed by a learned potential and then loosely by DFT, which in a few left the potential's cell as it was.", "In our tests the cohesive energies of 22 transition metals missed by 0.4 eV per atom on average, and a compound carries its elements' errors in proportion.", "The states at the Fermi level are averaged over about 0.1 eV.", "The formation energy leaves out zero-point energy, which matters with so much hydrogen."], "caution": "Some of these results are doubtful; see the notes after them.", "structure": {"cell": {"a": 2.517, "c": 4.199}, "sites": [["Ni", "2d", "1/3", "2/3", 0.2605], ["H", "1a", 0, 0, 0]], "relaxed_in": "r²SCAN", "before_relaxation": {"source": "a calculated one from the Materials Project", "space_group": "P-3m1", "cell": {"a": 2.516, "c": 4.184}, "sites": [["Ni", "2d", "1/3", "2/3", 0.2591], ["H", "1a", 0, 0, 0]]}}, "values": {"formation_energy_eV_per_atom": 0.033, "energy_above_hull_meV_per_atom": 43, "cohesive_energy_eV_per_atom": 3.85, "band_gap_eV": 0.0, "states_at_fermi_level_per_eV_per_atom": 1.11, "unenhanced_sommerfeld_coefficient_mJ_per_K2_per_mol_of_atoms": 2.61, "density_g_per_cm3": 8.53, "volume_Å3_per_atom": 7.68, "magnetic_order": "antiferromagnetic", "kind_of_order_is_decided_in_this_method": true, "net_moment_μB_per_formula_unit": 0.0, "dimensions_of_bonding": 3, "is_polar": false, "nearest_neighbours_Å": {"Ni–H": 1.82}, "neighbours": {"Ni": "3 H at 1.82 Å and 12 Ni (3 at 2.48, 6 at 2.52 and 3 at 2.63 Å)", "H": "6 Ni at 1.82 Å [HNi₆ octahedron]"}, "lowest_mixture_of_other_formulas": [{"formula": "Ni3H4", "space_group": "Pm-3m", "share_of_atoms": 0.583, "formation_energy_eV_per_atom": -0.017, "structure_is_from": "Alexandria"}, {"formula": "Ni", "share_of_atoms": 0.417}], "energy_above_that_mixture_meV_per_atom": 43}, "measured": ["Measured on NiH0.5 (alloy): formation enthalpy -2.2 kJ/mol (298 K, calorimetry).", "Measured on NiH0.5 (alloy): formation enthalpy -0.0152 eV/atom (298 K, calorimetry)."], "notes_on_the_results": {"notes": ["Through its 3 H, Ni shares edges with 3 Ni, and corners with 9 Ni (Ni–H–Ni 88 to 180°).", "The formation energy is relative to ferromagnetic fcc Ni and H₂ molecules.", "Another structure of this formula, one from the Materials Project in space group R-3m, lies 3 meV per atom above the crystal, which counts as a tie, and has nearly the same volume.", "The relaxed crystal is itself among the listed phases, one from the Materials Project, and the Materials Project or the COD lists a sample in its space group.", "DFT often gives a metal weak moments that the real one lacks, so this one's may not be real."]}, "run_times": {"relaxation_and_ground_state": ["r²SCAN single point, 6 runs: from 4 s (3 atoms, 450 k-points, spin-polarised) to 8 s (6 atoms, 1,152 k-points, spin-polarised, light settings) on 4 vCPUs (AMD EPYC), summing to 40 s.", "r²SCAN single point, 5 runs (6 atoms, spin-polarised): from 6 s (1,152 k-points, light settings) to 14 s (5,408 k-points) on 16 vCPUs (AMD EPYC), summing to 43 s.", "r²SCAN relaxation (3 atoms, 1,944 k-points, spin-polarised, 5 steps): 10 s on 4 vCPUs (AMD EPYC).", "r²SCAN relaxation, 2 runs (spin-polarised): 8 s (6 atoms, 972 k-points, 6 steps) and 18 s (3 atoms, 10,816 k-points, 5 steps) on 16 vCPUs (AMD EPYC).", "r²SCAN single point with band energies (6 atoms, 5,408 k-points, bands at 528 k-points, spin-polarised): 13 s on 16 vCPUs (AMD EPYC).", "Together these used 25 vCPU-minutes."]}}